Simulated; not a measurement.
{"formula": "LiBa2As2", "space_group": "C2/m", "property": "refractive index and optical absorption", "method": {"name": "r²SCAN+rVV10 by independent particles, moved to HSE06's gap, without excitons, local fields, phonons or spin–orbit coupling", "program": "dft", "known_error": "In our tests on 54 crystals with direct gaps over 1.2 eV, it missed the refractive index measured below the gap by 3% on average, while Abbe numbers were about a quarter too high, and absorption near the edge was often only half the measured."}, "notes": ["Local fields, which are strong in a molecule or a molecular ion, would lower the index most along its bonds, and can halve the birefringence.", "The onsets share the error of HSE06's gap. In our tests on 150 semiconductors to which it gave 1 to 4 eV, HSE06 missed the measured gap by 0.3 eV on average, and was up to about 1 eV too narrow in ionic ones.", "Coordinates of k are in the reciprocal axes of the conventional cell."], "caution": "The crystal's structure or ground state is in some doubt; see the notes after the results.", "values": {"refractive_index_at_long_wavelengths": 3.02, "electronic_permittivity": 9.11, "refractive_index_at_589_nm": 3.83, "refractive_index_at_589_nm_by_polarisation": {"at 42° from c": 3.51, "along b": 3.5, "at 22° from a": 4.41}, "birefringence_at_long_wavelengths": 0.215, "birefringence_at_589_nm": 0.905, "abbe_number": null, "onset_of_direct_absorption_at_1_per_μm_eV": 1.47, "onset_above_band_gap_eV": 0.29, "onset_of_direct_absorption_at_10_per_μm_eV": 1.8, "direct_absorption_at_589_nm_per_μm": 19, "efficiency_of_an_ideal_solar_cell_0.5_μm_thick_by_direct_absorption_percent": 25.0}, "structure": {"cell": {"a": 11.872, "b": 4.523, "c": 11.506, "beta": 110.13}, "sites": [["Li", "4i", 0.0863, 0, 0.3293], ["Ba", "4i", 0.1918, 0, 0.6485], ["Ba", "4i", 0.4113, 0, 0.0877], ["As", "4i", 0.1553, 0, 0.1457], ["As", "4i", 0.4558, 0, 0.5843]], "relaxed_in": "r²SCAN+rVV10", "starting_structure": "a calculated one from the Alexandria database"}, "ground_state": {"method": "r²SCAN+rVV10", "program": "dft", "energy_above_hull_meV_per_atom": 51, "magnetic_order": "none"}, "notes_on_the_results": {"notes": ["Every transition is moved up by 0.28 eV, which makes the least direct gap 1.21 eV, as in HSE06. The band gap in HSE06 is 1.18 eV, and without phonons nothing is absorbed between the two.", "The transition across r²SCAN+rVV10's least direct gap, at the zone-boundary point k = (1, 0, 0), is forbidden or nearly so: its Kane energy 2|p|²/m is under 0.01 eV. The first transition at that point whose mean Kane energy is 1 eV or more lies 0.24 eV higher.", "Some polarisation reaches 1 per μm at 1.42 eV, and at 1.66 eV all of them do, a spread of 0.25 eV. The first polarisation lies along b and the last at 33° from c, 90° apart.", "Up to 8 eV, the mean ε₂, smoothed by 0.1 eV, has peaks of 10 at 3.0 eV and 11 at 5.0 eV.", "Light of 589 nm lies above the direct gap, so the index there is the real part of a complex one, which we haven't tested and which can change fast with the wavelength. The mean index doesn't rise from 656 nm to 486, where it is 3.64 and 3.42, so it has no Abbe number.", "Sunlight (AM1.5G) offers 40.9 mA/cm² above the band gap of 1.18 eV, of which a film 500 nm thick on a mirror, with no reflection at its front, absorbs 30.9. With only the radiative loss of a perfect absorber with that gap, a film's efficiency would be 25.0%.", "The remaining notes are on the crystal's structure and ground state.", "At its size, the gap in r²SCAN+rVV10 is typically 20 to 40% too narrow, by our tests, and can be under half the real one."]}, "run_times": {"this_property": ["HSE06 single point with band energies (10 atoms, 54 k-points, bands at 5 k-points): 29 s on 16 vCPUs (Intel Xeon).", "r²SCAN+rVV10 single point with independent-particle optics (10 atoms, 135 k-points, 125 bands, k·p interpolation between the k-points): 21 s on 16 vCPUs (Intel Xeon).", "r²SCAN+rVV10 single point with independent-particle optics (10 atoms, 135 k-points, 1 k-point for the optics, 37 empty bands): 16 s on 16 vCPUs (Intel Xeon).", "Together these used 18 vCPU-minutes."]}}